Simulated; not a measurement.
{"formula": "Rb2BaInAs2", "space_group": "Pmc2_1", "property": "plasma frequency and Fermi velocity", "method": {"name": "r²SCAN+rVV10", "program": "The DFT code and BoltzTraP2 26.3.1", "known_error": "In our tests on 28 metals, its plasma frequencies missed the measured ones by 13% in the median and were mostly too high, most of all in the magnets Fe and FeSn, at 1.7 and 2.6 times the measured."}, "notes": ["BoltzTraP2 interpolated the bands from 4310 irreducible k-points. The sums over the Fermi surface are at 300 K, without spin–orbit coupling. The plasma frequency is Drude's, unscreened. All electrons are taken to have one mean free path λ, which isn't calculated. Correlations that make electrons heavier are left out."], "structure": {"cell": {"a": 4.624, "b": 9.53, "c": 9.212}, "sites": [["Rb", "2a", 0, 0.1796, 0], ["Rb", "2b", 0.5, 0.0834, 0.3217], ["Ba", "2a", 0, 0.456, 0.3961], ["In", "2b", 0.5, 0.3116, 0.7005], ["As", "2a", 0, 0.1712, 0.6113], ["As", "2b", 0.5, 0.4174, 0.1254]], "relaxed_in": "r²SCAN+rVV10", "starting_structure": "a calculated one from the Alexandria database"}, "values": {"plasma_frequency_eV": 1.67, "rms_fermi_velocity_1e5_m_per_s": 3.99, "resistivity_times_mean_free_path_1e-16_ohm_m2": 72.2, "lowest_plasma_frequency_eV": 0.44, "highest_plasma_frequency_eV": 2.5, "resistivity_times_mean_free_path_along_best_axis_1e-16_ohm_m2": 32.8, "resistivity_times_mean_free_path_along_worst_axis_1e-16_ohm_m2": 882}, "ground_state": {"method": "r²SCAN+rVV10", "program": "dft", "energy_above_hull_meV_per_atom": 39, "magnetic_order": "none"}, "notes_on_the_results": {"notes": ["The plasma frequency is 2.50 eV along c, 1.38 along a and 0.44 along b, with a root mean square of 1.67. On their own k-mesh, these sums have 0.23 states per eV and atom at the Fermi level.", "The resistivity times λ is 32.8 × 10⁻¹⁶ Ω m² along c, 101 along a and 882 along b, with a harmonic mean of 72.2."]}, "run_times": {"this_property": ["r²SCAN+rVV10 single point with band energies, 12 runs (12 atoms, 108 k-points): from 21 s (bands at 46 k-points) to 4.8 min (bands at 2,155 k-points) on 16 vCPUs (Intel Xeon), summing to 24 min.", "BoltzTraP2, band interpolation and Boltzmann transport, 5 runs (12 atoms, 2 bands): from 2 s (46 irreducible k-points) to 12 s (1,646 irreducible k-points) on 4 vCPUs (Intel Xeon), summing to 22 s.", "BoltzTraP2, band interpolation and Boltzmann transport (12 atoms, 2 bands, 4,310 irreducible k-points): 54 s on 32 vCPUs (Intel Xeon).", "Together these used 6.8 vCPU-hours."]}}